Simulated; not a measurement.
{"formula": "La2Pt2Cu", "space_group": "C2/m", "property": "relaxed structure and formation energy", "method": {"name": "r²SCAN", "program": "our DFT code", "known_error": "On alloys and other crystals with few anions or none in our tests, it missed measured formation enthalpies by 0.05 eV per atom and volumes by 1.5% on average. Its competing phases and elements may have used any of our builds. Put on one zero, their energies agreed within 0.13 meV per atom in nine of ten, but about one magnetic run in fifty ended in another state."}, "notes": ["A learned potential took the relaxation's first steps, and DFT finished it. No distortion of lower symmetry was looked for, except any that an order of spins or orbitals brings, so the crystal may be unstable against one.", "The values with spin–orbit coupling rest on a further run, with no atom moved. All the others leave it out. In our tests on six compounds, our DFT code and VASP differed by 0.01 eV per atom on average in the coupling's effect on the formation energy.", "The hull is built from a list of measured and predicted phases of these elements, in the same method. Most of those were relaxed by a learned potential and then loosely by DFT, which in a few left the potential's cell as it was.", "In our tests the cohesive energies of 22 transition metals missed by 0.4 eV per atom on average, and a compound carries its elements' errors in proportion.", "The states at the Fermi level are averaged over about 0.1 eV.", "A label such as La1 counts that element's sites, in the structure's order.", "The formation energy is relative to double hcp La, fcc Pt and fcc Cu.", "Our list of phases has no other structure of this formula, so none was compared."], "values": {"formation_energy_eV_per_atom": -0.954, "energy_above_hull_meV_per_atom": 64, "cohesive_energy_eV_per_atom": 5.58, "band_gap_eV": 0.0, "states_at_fermi_level_per_eV_per_atom": 0.53, "unenhanced_sommerfeld_coefficient_mJ_per_K2_per_mol_of_atoms": 1.26, "density_g_per_cm3": 10.47, "volume_Å3_per_atom": 23.2, "magnetic_order": "none", "formation_energy_with_spin_orbit_eV_per_atom": -0.928, "band_gap_with_spin_orbit_eV": 0.0, "states_at_fermi_level_with_spin_orbit_per_eV_per_atom": 0.55, "dimensions_of_bonding": 3, "is_polar": false, "nearest_neighbours_Å": {"Pt–Cu": 2.51, "La–Pt": 3.01}, "neighbours": {"La1": "6 Pt at 3.01 to 3.33 Å, 2 Cu at 3.12 Å and 4 La (1 at 3.61, 2 at 3.85 and 1 at 3.99 Å)", "La2": "7 Pt at 3.10 to 3.29 Å, 4 Cu (2 at 3.11, 1 at 3.26 and 1 at 3.36 Å) and 2 La at 3.91 and 3.99 Å", "Pt1": "2 Cu at 2.51 Å, 1 Pt at 2.73 Å and 6 La at 3.07 to 3.29 Å", "Pt2": "1 Cu at 2.58 Å, 7 La at 3.01 to 3.33 Å and 1 Pt at 3.06 Å", "Cu": "3 Pt (2 at 2.51 and 1 at 2.58 Å) and 6 La at 3.11 to 3.36 Å"}, "lowest_mixture_of_other_formulas": [{"formula": "LaPt", "space_group": "Cmcm", "share_of_atoms": 0.8, "formation_energy_eV_per_atom": -1.273, "structure_is_from": "the Materials Project"}, {"formula": "Cu", "share_of_atoms": 0.2}], "energy_above_that_mixture_meV_per_atom": 64}, "structure": {"cell": {"a": 11.114, "b": 4.265, "c": 11.093, "beta": 118.05}, "sites": [["La", "4i", 0.0892, 0, 0.3997], ["La", "4i", 0.3098, 0, 0.8574], ["Pt", "4i", 0.0565, 0, 0.9143], ["Pt", "4i", 0.3528, 0, 0.3847], ["Cu", "4i", 0.41, 0, 0.1847]], "relaxed_in": "r²SCAN", "before_relaxation": {"source": "a calculated one from the Alexandria database", "space_group": "C2/m", "cell": {"a": 11.185, "b": 4.271, "c": 11.231, "beta": 119.12}, "sites": [["La", "4i", 0.0867, 0, 0.3981], ["La", "4i", 0.3127, 0, 0.8553], ["Pt", "4i", 0.0572, 0, 0.9156], ["Pt", "4i", 0.3509, 0, 0.3857], ["Cu", "4i", 0.4021, 0, 0.1814]]}}, "notes_on_the_results": {"notes": ["No lower state came from starting with parallel or opposed spins."]}, "run_times": {"relaxation_and_ground_state": ["The learned potential PET-MAD, first guess at the structure, which DFT may not use (10 atoms): 14 s on 4 vCPUs (AMD EPYC).", "Our DFT code, r²SCAN single point, 2 runs (10 atoms): 10 s (128 k-points, light settings) and 19 s (40 k-points, spin-polarised) on 4 vCPUs (AMD EPYC).", "Our DFT code, r²SCAN single point, 9 runs: from 6 s (10 atoms, 128 k-points, spin-polarised, light settings) to 21 s (20 atoms, 64 k-points, spin-polarised, light settings) on 16 vCPUs (AMD EPYC), summing to 1.9 min.", "Our DFT code, r²SCAN relaxation (10 atoms, 200 k-points, 7 steps): 18 s on 16 vCPUs (AMD EPYC).", "Our DFT code, r²SCAN single point with band energies (10 atoms, 240 k-points, bands at 283 k-points): 17 s on 16 vCPUs (AMD EPYC).", "Our DFT code, r²SCAN single point with density of states (10 atoms, 100 k-points, 800-point k-mesh for the density of states): 17 s on 16 vCPUs (AMD EPYC).", "Our DFT code, r²SCAN+SOC single point with density of states (10 atoms, 100 k-points, 800-point k-mesh for the density of states): 64 s on 16 vCPUs (AMD EPYC).", "Together these used 64 vCPU-minutes."]}}